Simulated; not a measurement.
{"formula": "MoPt", "space_group": "Pmma", "property": "relaxed structure and ground state", "method": {"name": "PBE", "program": "VASP 6.6.1", "in_general": "The crystal is relaxed with density functional theory in VASP, a plane-wave PAW code, using PBE, a GGA functional, with spin. DFT starts from a learned potential's guess (PET-MAD or PET-OMat) where that lies near the starting structure, and from the starting structure too where the guess goes far. A few collinear magnetic orders are tried wherever a moment survives, and the relaxation keeps the starting symmetry unless such an order lowers it. All this is at 0 K, for perfectly ordered crystals, without zero-point energy, spin–orbit coupling, a Hubbard U or long-range dispersion forces. VASP gives the energies, forces and stresses, and our own optimiser moves the atoms and the cell, with the stress corrected for the finite cutoff."}, "values": {"volume_Å3_per_atom": 15.38, "density_g_per_cm3": 15.71, "formation_energy_eV_per_atom": -0.329, "band_gap_eV": 0.0, "magnetic_order": "none"}, "structure": {"cell": {"a": 4.502, "b": 2.75, "c": 4.97}, "sites": [["Mo", "2e", 0.25, 0, 0.1631], ["Pt", "2f", 0.25, 0.5, 0.6645]], "relaxed_in": "PBE", "starting_structure": "a calculated one from the Materials Project", "before_relaxation": {"space_group": "Pmma", "cell": {"a": 4.477, "b": 2.734, "c": 4.958}, "sites": [["Mo", "2e", 0.25, 0, 0.1618], ["Pt", "2f", 0.25, 0.5, 0.6627]]}}, "notes_on_the_results": {"notes": ["Relaxed MoPt: space group Pmma, 4 atoms in the primitive cell, 15.38 Å³ per atom, 15.71 g/cm³", "Neighbours: Mo has 4 Mo (2 at 2.75 and 2 at 2.77 Å) and 8 Pt (4 at 2.77, 2 at 2.83 and 2 at 2.85 Å) [anticuboctahedron]. Pt has 4 Pt (2 at 2.75 and 2 at 2.78 Å) and 8 Mo (4 at 2.77, 2 at 2.83 and 2 at 2.85 Å) [anticuboctahedron].", "Formation energy: −0.329 eV per atom, from bcc Mo (space group Im-3m) and fcc Pt (space group Fm-3m).", "Magnetism: no moments. No lower state came from starting with parallel or opposed spins.", "Band gap (PBE): none, so it is a metal. The density of states at the Fermi level, averaged over about 0.1 eV, is 0.85 per eV per atom."]}, "run_times": {"this_calculation": ["VASP, PBE single point, 9 runs (light settings): from 17 s (4 atoms, 360 k-points) to 80 s (8 atoms, 192 k-points, spin-polarised) on 16 vCPUs, summing to 5.7 min.", "The learned potential PET-OMat, finite-difference Hessian to precondition DFT's relaxation, 2 runs (4 atoms): 9 to 10 s each on 4 vCPUs (AMD EPYC).", "VASP, PBE relaxation, 2 runs (4 atoms, 2 steps): 28 s (320 k-points) and 1.9 min (1,764 k-points) on 16 vCPUs.", "VASP, PBE single point with band energies (4 atoms, 672 k-points, bands at 315 k-points): 53 s on 16 vCPUs (Intel Xeon).", "Together these used 2.4 vCPU-hours."]}}